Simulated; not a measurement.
{"formula": "YI3", "space_group": "R-3", "property": "Seebeck coefficient against doping and temperature", "of": {"carriers": "electrons"}, "method": {"name": "Boltzmann equation at a constant relaxation time, on r²SCAN's bands with spin–orbit coupling and without rVV10", "program": "The DFT code and BoltzTraP2 26.3.1", "known_error": "In our only tests with gaps over 1 eV in r²SCAN, on three oxides and TiCoSb, whose gaps reach 2.2 eV, it fell short of all 14 measured coefficients, typically by a third."}, "notes": ["BoltzTraP2 interpolated the bands from 203 k-points that symmetry leaves distinct, and misses further points near the edges by about 1 meV.", "Each mass is that of one parabolic band with as many electrons and the same conductivity or Seebeck coefficient.", "While one sign of carrier conducts, the coefficient depends on how the relaxation time changes with energy, and not on its length. The second set of values has scattering in proportion to the density of states, which in doped crystals missed measurements by more, nearly always falling short, and sometimes had the wrong sign.", "Doping only moves the Fermi level in the static crystal's bands, which is crude at 10²¹ per cm³. Phonon drag and polarons are left out, and whether the crystal can be so doped or so heated isn't calculated.", "The remaining notes are on the crystal's structure and ground state.", "The gap of a halide in r²SCAN+rVV10 is typically 25 to 35% too narrow, by our tests.", "With spin–orbit coupling a gap in r²SCAN+rVV10 is usually too narrow, so it needn't be nearer the real one than the gap without."], "caution": "Some of these results are doubtful; see the notes after them.", "values": {"net_doping_per_cm3": [1e+18, 1e+19, 1e+20, 1e+21], "seebeck_coefficient_microvolt_per_K": {"300 K": [-706, -508, -310, -118], "600 K": [-763, -564, -366, -168], "900 K": [-790, -592, -394, -194]}, "seebeck_coefficient_with_scattering_by_density_of_states_microvolt_per_K": {"300 K": [-682, -484, -288, -115], "600 K": [-753, -554, -356, -161], "900 K": [-781, -583, -384, -185]}, "seebeck_coefficient_by_axis_microvolt_per_K": {"a": {"300 K": [-706, -508, -310, -118], "600 K": [-763, -564, -366, -168], "900 K": [-790, -592, -393, -194]}, "c": {"300 K": [-685, -487, -289, -104], "600 K": [-759, -560, -363, -172], "900 K": [-797, -599, -401, -205]}}, "conductivity_over_relaxation_time_1e18_per_ohm_m_s": {"300 K": [0.017, 0.17, 1.7, 15], "600 K": [0.014, 0.14, 1.3, 12], "900 K": [0.011, 0.11, 1.1, 11]}, "conductivity_over_relaxation_time_by_axis_1e18_per_ohm_m_s": {"a": {"300 K": [0.025, 0.25, 2.4, 22], "600 K": [0.02, 0.2, 2.0, 18], "900 K": [0.017, 0.17, 1.7, 16]}, "c": {"300 K": [0.001, 0.01, 0.1, 0.76], "600 K": [0.00075, 0.0075, 0.074, 0.66], "900 K": [0.00063, 0.0063, 0.063, 0.59]}}, "fermi_level_above_the_conduction_band_bottom_eV": {"300 K": [-0.16, -0.1, -0.04, 0.04], "600 K": [-0.36, -0.24, -0.12, 0.02], "900 K": [-0.58, -0.4, -0.22, -0.02]}, "conductivity_mass_in_electron_masses": {"300 K": [1.7, 1.7, 1.7, 1.9], "600 K": [2.1, 2.1, 2.1, 2.3], "900 K": [2.5, 2.5, 2.5, 2.7]}, "seebeck_mass_in_electron_masses": {"300 K": [5.2, 5.2, 5.1, 4.4], "600 K": [4.0, 4.0, 4.0, 3.6], "900 K": [3.3, 3.3, 3.3, 3.0]}, "highest_power_factor_over_relaxation_time_1e10_W_per_m_K2_s": {"300 K": 24, "600 K": 35, "900 K": 40}, "doping_at_that_power_factor_per_cm3": {"300 K": 5e+20, "600 K": 8e+20, "900 K": 1e+21}, "seebeck_coefficient_at_that_power_factor_microvolt_per_K": {"300 K": -177, "600 K": -185, "900 K": -194}, "gap_of_these_bands_eV": 2.8}, "structure": {"cell": {"a": 7.493, "c": 20.812}, "sites": [["Y", "6c", 0, 0, 0.1663], ["I", "18f", 0.0009, 0.3423, 0.4158]], "relaxed_in": "r²SCAN+rVV10", "starting_structure": "a measured one from the Crystallography Open Database"}, "ground_state": {"method": "r²SCAN+rVV10", "program": "dft", "energy_above_hull_meV_per_atom": 0, "magnetic_order": "none"}, "notes_on_the_results": {"notes": ["The bands have a gap of 2.80 eV, against a gap of 3.11 eV without spin–orbit coupling.", "Within 0.3 eV of their bottom, the conduction bands have minima at the zone-boundary point k = (0.5, 0, 0.5) (3 valleys), at a point near k = (0.63, −0.28, 0.37) (2 valleys, 0.10 eV higher) and at a point near k = (0.35, 0.33, 0.07) (2 valleys, 0.26 eV higher). Here k is in the reciprocal axes of the conventional cell. Valleys with a barrier of under 15 meV between them count as one.", "The values without an axis are for grains of all orientations side by side. It can conduct under 5% as well along c as it does at best, so the coefficient there is of little use.", "The highest power factor is sought among the dopings of 10¹⁷ to 10²¹ per cm³ that give the coefficient the carriers' own sign, and leave the Fermi level within 0.5 eV of the gap. At 900 K it is still rising at one of those limits."]}, "run_times": {"this_property": ["r²SCAN single point, 2 runs (8 atoms): 7 s (3×3×3 k-mesh) and 9 s (5×5×5 k-mesh) on 4 vCPUs (AMD EPYC).", "r²SCAN single point with band energies, 4 runs (8 atoms, 3×3×3 k-mesh): from 7 s (bands at 15 k-points) to 16 s (bands at 51 k-points) on 4 vCPUs (AMD EPYC), summing to 47 s.", "r²SCAN+SOC single point with band energies, 3 runs (8 atoms, 3×3×3 k-mesh): from 11 s (bands at 23 k-points) to 41 s (bands at 179 k-points) on 16 vCPUs (AMD EPYC), summing to 64 s.", "BoltzTraP2, band interpolation and Boltzmann transport (8 atoms, 12 bands, 203 irreducible k-points): 5 s on 4 vCPUs (AMD EPYC).", "BoltzTraP2, band interpolation and search for valleys (8 atoms, 12 bands, 203 irreducible k-points): 2 s on 4 vCPUs (AMD EPYC).", "Together these used 22 vCPU-minutes."]}}